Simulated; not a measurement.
{"formula": "Pu3Co", "space_group": "Cmcm", "property": "phonon spectrum", "method": {"name": "harmonic phonons by finite displacements in r²SCAN", "program": "The DFT code for the forces and phonopy 4.13 for the interpolation, with our own scripts for the force constants and sums"}, "notes": ["The force constants are from frozen waves at 6 distinct wavevectors, on a superlattice that is at least 6 Å across. One 10.5 Å across wasn't run, since it might have passed our limits on one calculation's memory, time or number of runs.", "The electrons are smeared by 0.15 eV, which weakens any anomaly that comes from the Fermi surface.", "The zone's boundary is listed only where a wave doubles the cell.", "The k-points can move a metal's low modes far: in our tests a denser mesh raised one by half in one metal, and made a large imaginary one real in another.", "The dispersion's lines are in the reciprocal axes of the conventional cell, and run from Γ up to the wave that doubles the primitive cell. A point with * is interpolated, which is least sure for the lowest branches, and can make a real mode imaginary. On a superlattice under 10 Å across, a low mode with * can be off by half or more, as one was in our test of HfVGe.", "r²SCAN can invent an imaginary mode in a magnetic metal: in our test it gave a stable ferromagnet (hcp Co) a large one, in two programs.", "A negative frequency is an imaginary one.", "Wavevectors q are in the reciprocal axes of the conventional cell. After ≡ comes the shortest equivalent one.", "The vibrations are calculated without spin–orbit coupling, which can shift them with such heavy atoms.", "We haven't tested the vibrations of any compound of Np, Pu, Am or Cm against measurement.", "The remaining notes are on the crystal's structure and ground state.", "A partly filled 5f shell has several states in r²SCAN, and a calculation can end in one that is up to 0.1 eV per atom above the lowest, with another gap and another ranking of the magnetic orders. In our tests, r²SCAN's volumes for metals with moments on plutonium ran from 6% too small to 10% too large.", "The ground state's moments on plutonium are the spins alone, without the orbital moments that spin–orbit coupling brings. The real moments on plutonium, and their order, may be quite different, and in many such metals they vanish.", "DFT can miss strong correlation in the 5f bands of plutonium, so the real states at the Fermi level may be quite different.", "r²SCAN can give a metal moments that are too large, or that the real one lacks, and can choose the wrong order."], "caution": "Some of these results are doubtful; see the notes after them.", "structure": {"cell": {"a": 3.496, "b": 11.691, "c": 9.204}, "sites": [["Pu", "4c", 0, 0.0761, 0.25], ["Pu", "8f", 0, 0.3636, 0.0603], ["Co", "4c", 0, 0.7684, 0.25]], "relaxed_in": "r²SCAN", "starting_structure": "a measured one from the Crystallography Open Database"}, "values": {"has_imaginary_modes": null, "most_imaginary_frequency_cm-1": null, "most_imaginary_at": null, "highest_frequency_cm-1": null, "optical_frequencies_at_gamma_cm-1": null, "frequencies_at_zone_boundary_cm-1": null, "dispersion_cm-1": null, "density_of_states": null, "mean_frequency_cm-1": null, "zero_point_energy_meV_per_atom": null, "vibrational_entropy_J_per_K_mol_atoms": null, "isochoric_heat_capacity_J_per_K_mol_atoms": null}, "ground_state": {"method": "r²SCAN", "program": "dft", "energy_above_hull_meV_per_atom": 0, "magnetic_order": "antiferromagnetic"}, "notes_on_the_results": {"notes": ["Harmonic force constants are symmetric, but those from this crystal's frozen waves depart from that by up to 2.3 eV/Å², where under 0.01 is usual. So the waves' forces are unsound, perhaps because the electrons didn't keep one state as the atoms moved, and they don't show whether the crystal would distort. None of the spectrum's numbers counts as a value.", "The imaginary modes weren't calculated again with more k-points, although too few can make one where the bands are steep.", "There are imaginary modes at 2 of the 6 wavevectors that were calculated. The lowest calculated mode is 129i cm⁻¹ at q = (1/2, 1/2, 0). It has 60% of its kinetic energy on Pu and 40% on Co, and moves the atoms mostly along b. Co moves furthest.", "The sums over the modes don't count as values, since they need every mode to be real. With every imaginary mode, which is 6.1% of all, taken as a real one of the same size, the sums over the zone give a mean frequency of 81 cm⁻¹, a zero-point energy of 15.1 meV per atom, and at 298 K an entropy of 51.0 and a heat capacity of 24.6 J/(K·mol of atoms).", "The forces are those of its calculated antiferromagnetic order at 0 K.", "The remaining notes are on the crystal's structure and ground state.", "Its volume ends 7% larger and its cell's b ends 7% longer than in the measured structure from which it began, which is beyond the usual error."], "on_the_method": {"known_error": "This calculation's forces are unsound, so the errors that the method had in our tests don't apply to it."}}, "run_times": {"this_property": ["r²SCAN single point, 13 runs (16 atoms, 320 k-points, spin-polarised): 8.4 to 65 min each on 16 vCPUs (Intel Xeon), summing to 10 h.", "r²SCAN single point, 21 runs (32 atoms, 160 k-points, spin-polarised): 38 min to 6.7 h each on 32 vCPUs, summing to 39 h.", "r²SCAN single point, with its SCF unconverged, 14 runs (32 atoms, 160 k-points, spin-polarised): 41 min to 2.7 h each on 32 vCPUs (Intel Xeon), summing to 17 h.", "phonopy, phonon spectrum and thermal properties from given force constants (8 atoms): 3 s on 4 vCPUs (AMD EPYC).", "phonopy, phonon density of states from given force constants (8 atoms): 2 s on 4 vCPUs (AMD EPYC).", "phonopy, phonon dispersion from given force constants (8 atoms): 3 s on 4 vCPUs (AMD EPYC).", "Together these used 1965 vCPU-hours."]}}